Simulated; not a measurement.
{"formula": "Ca4TiN4", "space_group": "P-1", "property": "point defect", "of": {"defect": "interstitial H"}, "method": {"name": "DD-RSH-CAM supercell at one k-point, with the atoms held where r²SCAN left them after a search in PBEsol, and corrected for its size", "program": "VASP 6.6.1, with our DFT code for the band gap and the permittivities, and pydefect 0.10.1 for the correction", "known_error": "Hydrogen's levels were 0.13 eV from measured ones on average in eight semiconductors."}, "notes": ["Charges from +1 to −1 were calculated, in a supercell of 54 atoms whose images lie 9.8 Å apart. There, at one mean-value k-point, away from Γ, VASP relaxed twelve defect structures with PBEsol, and then, with r²SCAN, the best at each charge that the defect held. A relaxation stops, often at its first step in the second functional, once it is predicted to gain under 4 meV more in the first or 8 meV in the second, and that gain is counted. One that runs out of steps may have up to 50 meV left. The size correction (after Kumagai and Oba) uses a static permittivity of 14.0 to 18.1 by axis.", "Only its likeliest places were calculated, so a lower one may have been missed. Only the nearest neighbours are listed, so longer bonds may be left out.", "The remaining notes are on the crystal's structure and ground state.", "The gap in r²SCAN is typically 20 to 30% too narrow, by our tests."], "caution": "Some of these results are doubtful; see the notes after them.", "values": {"host_band_gap_eV": 2.84, "stable_charges": null, "transition_levels": [{"charges": "+1/-1", "above_valence_band_eV": null, "below_conduction_band_eV": null}]}, "structure": {"cell": {"a": 5.972, "b": 6.009, "c": 8.957, "alpha": 71.69, "beta": 79.55, "gamma": 67.97}, "sites": [["Ca", "2i", 0.2287, 0.4204, 0.3231], ["Ca", "2i", 0.2358, 0.9543, 0.1063], ["Ca", "2i", 0.2611, 0.7703, 0.5189], ["Ca", "2i", 0.2706, 0.5191, 0.9274], ["Ti", "2i", 0.284, 0.1523, 0.7435], ["N", "2i", 0.0294, 0.2916, 0.8898], ["N", "2i", 0.1186, 0.1674, 0.5718], ["N", "2i", 0.482, 0.3649, 0.696], ["N", "2i", 0.487, 0.824, 0.8639]], "relaxed_in": "r²SCAN", "starting_structure": "a measured one from the Crystallography Open Database"}, "ground_state": {"method": "r²SCAN", "program": "our DFT code", "energy_above_hull_meV_per_atom": 0, "magnetic_order": "none"}, "notes_on_the_results": {"notes": ["VASP then ran DD-RSH-CAM on two of the defect's structures and on the perfect cell, with the atoms held. Those are the states that were stable in r²SCAN or might become so, and the hybrid hasn't tested any other charge. The valence-band top is the perfect cell's highest level, moved by r²SCAN's step from its k-point to the true top, and the gap of 2.8 eV is DD-RSH-CAM's by our DFT code. DD-RSH-CAM's share of exact exchange falls from 100% at short range to 18% at long range, which is the inverse of the crystal's electronic permittivity, and is half way between at 0.4 Å. Where a band edge is made of d levels whose shell isn't full, DD-RSH-CAM's gap can be far too wide: by 1 to 3 eV in the monoxides from MnO to NiO (Liu et al., 2020, J. Phys.: Condens. Matter 32, 015502). In our tests it is 0.7 eV too wide in TiO₂, whose shell is empty, and in LiCoO₂, whose cobalt has no moment, it is 6.5 eV where HSE06 gives 4.2.", "As the Fermi level rises through the gap, the defect's charge seems to go from +1 to −1. (+1/−1) isn't settled: at a charge of 0, the search for a trapped electron found only one that has at most a quarter of its orbital on any one atom, and whose depth this method can't give. Such a carrier can still be a small polaron that one atom shares with its neighbours. By r²SCAN or r²SCAN+rVV10, with the self-interaction taken out, most that we examined had over two thirds of their orbital on seven atoms. Whatever that state's energy, the charges +1 and −1 cross 1.85 eV above the valence-band top and 1.00 eV below the conduction-band bottom, so the donor level is at least that deep. The charge of −1 may not be stable at all, since the state at a charge of 0 may lie lower.", "Counting from the valence-band top, the study from r²SCAN's energies, in HSE06's gap of 2.5 eV, has (+1/−1) unsettled at 1.40 eV.", "At a charge of +1, it has 1 N at 1.04 Å. At a charge of −1, it has 4 Ca at 2.21 to 2.27 Å."]}, "run_times": {"this_property": ["Our DFT code, r²SCAN DFPT permittivity and Born charges with their ground state (18 atoms, 60 k-points, further k-points of its own for the field's response): 24 s on 16 vCPUs (AMD EPYC).", "Our DFT code, RPA@r²SCAN dielectric matrix at one q-point with its ground state (18 atoms, 4 k-points, 1,177 empty bands, 150 eV screening cutoff): 41 s on 16 vCPUs (AMD EPYC).", "Our DFT code, DD-RSH-CAM single point (18 atoms, 32 k-points): 2.1 min on 16 vCPUs (AMD EPYC).", "Our DFT code, r²SCAN single point (18 atoms, 32 k-points): 10 s on 4 vCPUs (AMD EPYC).", "Our DFT code, HSE06 single point (18 atoms, 32 k-points): 2.0 min on 16 vCPUs (AMD EPYC).", "Our DFT code, r²SCAN single point with band energies (18 atoms, 75 k-points, bands at 4 k-points): 7 s on 16 vCPUs (AMD EPYC).", "Our DFT code, r²SCAN DFPT Γ-point phonons, permittivity and Born charges with their ground state (18 atoms, 60 k-points, further k-points of its own for the field's response): 84 s on 16 vCPUs (AMD EPYC).", "pydefect, finite-size charge corrections, 20 runs: 1 to 3 s each on 4 vCPUs, summing to 39 s.", "Its runs, timed or not, include those on the perfect crystal, and the semilocal search for the defect's structures."]}}